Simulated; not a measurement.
{"formula": "Ba5V3O12Cl", "space_group": "P6_3/m", "property": "refractive index and optical absorption", "method": {"name": "r²SCAN by independent particles, moved to HSE06's gap, without excitons, local fields, phonons or spin–orbit coupling", "program": "dft", "known_error": "In our tests on 54 crystals with direct gaps over 1.2 eV, it missed the refractive index measured below the gap by 3% on average, while Abbe numbers were about a quarter too high, and absorption near the edge was often only half the measured."}, "notes": ["The onsets share the error of HSE06's gap. In our tests on 35 oxides of early transition metals to which it gave over 4 eV, HSE06's gap was always wider than the measured one, mostly an edge of absorption, by 1.0 eV on average.", "The remaining notes are on the crystal's structure and ground state.", "In our tests on thirteen oxides of pentavalent V, the gap in r²SCAN was from 13% narrower than the measured one to 30% wider, and more often wider."], "structure": {"cell": {"a": 10.58, "c": 7.756}, "sites": [["Ba", "4f", "1/3", "2/3", 0.0013], ["Ba", "6h", 0.0101, 0.257, 0.25], ["V", "6h", 0.4058, 0.3706, 0.25], ["O", "6h", 0.1518, 0.6722, 0.25], ["O", "6h", 0.5306, 0.1239, 0.25], ["O", "12i", 0.0964, 0.3558, 0.5742], ["Cl", "2b", 0, 0, 0]], "relaxed_in": "r²SCAN", "starting_structure": "a measured one from the Crystallography Open Database"}, "values": {"refractive_index_at_long_wavelengths": 1.88, "electronic_permittivity": 3.54, "refractive_index_at_589_nm": 1.92, "refractive_index_at_589_nm_by_polarisation": {"across c": 1.91, "along c": 1.92}, "birefringence_at_long_wavelengths": 0.005, "birefringence_at_589_nm": 0.004, "abbe_number": 35, "onset_of_direct_absorption_at_1_per_μm_eV": 5.69, "onset_above_band_gap_eV": 0.07, "onset_of_direct_absorption_at_10_per_μm_eV": 5.77, "direct_absorption_at_589_nm_per_μm": 0, "efficiency_of_an_ideal_solar_cell_0.5_μm_thick_by_direct_absorption_percent": 0.0}, "ground_state": {"method": "r²SCAN", "program": "dft", "energy_above_hull_meV_per_atom": 0, "magnetic_order": "none"}, "notes_on_the_results": {"notes": ["Every transition is moved up by 1.24 eV, which makes the least direct gap 5.66 eV, as in HSE06. The band gap in HSE06 is 5.63 eV, and without phonons nothing is absorbed between the two.", "The transition across r²SCAN's least direct gap, at Γ, is forbidden or nearly so: its Kane energy 2|p|²/m is under 0.01 eV. The first transition at that point whose mean Kane energy is 1 eV or more lies 0.19 eV higher.", "The polarisations' onsets lie close together: their spread, from where one reaches 1 per μm to where all do, is 0.03 eV.", "Up to 13 eV, the mean ε₂, smoothed by 0.1 eV, has peaks of 5.5 at 6.1 eV, 4.0 at 7.4 eV and 5.7 at 9.0 eV."]}, "run_times": {"this_property": ["HSE06 single point with band energies (42 atoms, 12 k-points, bands at 6 k-points): 82 s on 16 vCPUs (AMD EPYC).", "r²SCAN single point with independent-particle optics (42 atoms, 36 k-points, 396 bands, k·p interpolation between the k-points): 36 s on 16 vCPUs (AMD EPYC).", "r²SCAN single point with independent-particle optics (42 atoms, 36 k-points, 1 k-point for the optics, 160 empty bands): 30 s on 16 vCPUs (AMD EPYC).", "Together these used 39 vCPU-minutes."]}}